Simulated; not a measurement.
{"formula": "Mn4OF6", "space_group": "P4_2/nmc", "property": "a calculation that gave no result", "of": {"calculation": "magnetocrystalline anisotropy", "settings": {"functional": "r2SCAN", "self-consistent": false}}, "method": {"name": "magnetocrystalline anisotropy, for the crystal as relaxed in r²SCAN+U (U = 1.7 eV on Mn)", "program": "dft"}, "notes": ["The remaining notes are on the crystal's structure and ground state.", "In our tests on five chlorides and bromides, the gap in r²SCAN with a U was up to 1.5 eV too narrow. We have tested no fluoride, whose gap may be several eV too narrow.", "r²SCAN+U can choose the wrong magnetic order, or give one to a crystal that really has none."], "caution": "The crystal's structure or ground state is in some doubt; see the notes after the results.", "structure": {"origin_choice": 2, "cell": {"a": 7.169, "c": 5.151}, "sites": [["Mn", "8g", 0.25, 0.0003, 0.0557], ["O", "2a", 0.75, 0.25, 0.75], ["F", "4d", 0.25, 0.25, 0.3325], ["F", "8f", 0.5409, 0.4591, 0.25]], "relaxed_in": "r²SCAN+U (U = 1.7 eV on Mn)", "starting_structure": "a calculated one from the Materials Project"}, "ground_state": {"method": "r²SCAN+U", "program": "dft", "energy_above_hull_meV_per_atom": 4, "magnetic_order": "antiferromagnetic"}, "notes_on_the_results": {"notes": ["The anisotropy is not settled, since spin–orbit coupling cants the spins or mixes the levels too strongly for second variation to hold. Second variation gives K = 0.0249 MJ/m³, which isn't given as a value. Spin–orbit coupling is added to the collinear state by second variation. In r²SCAN the spin moments within atomic spheres are Mn ±4.15 μB. This calculation leaves out the U, so its moments and gap differ from the ground state's. Without spin–orbit coupling, and on a rough k-mesh, the gap is about 2.5 eV. The finest k-mesh has 432 points, with 148 empty bands and a smearing of 0.05 eV.", "The remaining notes are on the crystal's structure and ground state.", "Learned potentials relaxed some other structures of this formula and put them higher, and DFT didn't calculate them, so one may still be lower.", "In its magnetic order, a distortion shifts atoms by up to 0.02 Å, which is averaged out in the structure that is given."]}, "run_times": {"this_calculation": ["r²SCAN single point with force-theorem magnetic anisotropy, 2 runs (22 atoms, 54 k-points, spin-polarised): 68 s and 3.0 min (432-point k-mesh for the non-self-consistent bands) on 16 vCPUs (AMD EPYC).", "pymatgen, Ewald sums of magnetic dipoles: 1 s on 4 vCPUs (AMD EPYC).", "Together these used 67 vCPU-minutes."]}}